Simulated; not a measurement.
{"step": "NbI4* → NbI3* + I*", "face": "NbSi₂(10-12)", "about": "Part of a network of reactions for the thermal atomic layer deposition of NbSi2 on itself. The slab was cut from the crystal at rev-vdW-DF2's lattice (a = 4.810, c = 6.607 Å), and is 7.6 Å thick, with its lowest 52% of atoms held and Si outermost. In rev-vdW-DF2 it had the lowest surface energy, by only 1 to 3%, of 24 endings of 6 low-index faces that aren't polar, each in its smallest cell, at chemical potentials midway between those of the film's equilibria with its two neighbouring solids. In rev-vdW-DF2's tests of this slab with Cl, CO and an adatom, a finer k-mesh than the energies' moved an energy of adsorption by up to 0.006 eV (0.5%), a wider cell (where the site was the same) by 0.01 eV (1.0%), and more held layers by 0.03 eV (2.5%), where the percentages are of those energies' mean size.", "method": "Plane-wave PAW DFT in our DFT code. rev-vdW-DF2 made the structures and vibrations, from starts that learned potentials proposed, and r²SCAN+rVV10, optB88-vdW and RPBE are single points on those structures. optB88-vdW is close kin to rev-vdW-DF2, so their agreement shows little, and RPBE has no dispersion, so it binds large fragments too weakly. A star marks what is adsorbed. Each fragment is alone in its cell on a clean face, where a film that grows is crowded and rough. Energies are electronic, with no zero-point energy unless they say so. The slab is Nb27Si60, with its lowest 45 atoms held, in a cell of 1.53 nm² by 25 Å, with a dipole correction. Its k-mesh is 2×2 shifted for structures and 3×3 shifted for energies, which are extrapolated from a Gaussian smearing of 0.2 eV. Each energy had a search for lower electronic states. rev-vdW-DF2's also tested for a magnet, and the other methods have spin only where it found one. Wavenumbers are with the slab held still, so by the reduced mass the stretch of a bond to one of its atoms is too low, by up to about half where that atom is much the lighter. Reactants and products are each at their lowest found, and apart, from runs that aren't among those timed here. Atoms count as bonded within 1.22 times the sum of their covalent radii plus 0.1 Å, and hollows of different stacking aren't told apart.", "search": "The learned potential PET-MAD began 18 scans and 40 guesses with the bonds half made, and refined the lowest, which it also tried at 24 other places. Another learned potential climbed from 32 copies of the lowest tops. DFT tried 4 of the lowest paths, and a lower one may exist. Moves between sites and conformers are taken to be faster than the step. One calculator jumped between all these structures, which is the likely cause of any warning on its trajectory's energy.", "known_errors": ["Against 15 barriers of small molecules on Ru, Rh, Ir and NiAl, derived from measurements (three are those of functionals that match molecular beams, one of them RPBE), the mean absolute error was 0.41 eV (46% of the mean size) in rev-vdW-DF2, 0.50 (55%) in r²SCAN+rVV10, 0.35 (39%) in optB88-vdW and 0.16 (18%) in RPBE. On average rev-vdW-DF2 put the 7 from the gas 0.56 eV (77%) too low, the 5 splittings on the surface 0.29 eV (31%) too low and the 3 recombinations 0.28 eV (22%) too high. In rev-vdW-DF2, 29 differences between them of over 0.2 eV (0.87 on average) were 58% off, and 86% had the right sign. So rev-vdW-DF2 missed our pass mark (0.2 eV and 25%, with differences under 50% off and 85% right in sign). RPBE met it. Trends between faces are barely tested. No measured case had a halogen, a precursor or a large ligand, or was on Mo or a silicide.", "In all 26 whole reactions that were checked against tabulated enthalpies (of metal halides, carbonyls and RuO₄), all four methods put the way from the gaseous precursor to the film too far uphill, by a mean 1.6 to 1.9 eV a molecule (47% to 57% of the mean size). Their spread doesn't show this error, and how it's shared among the steps is unknown.", "A random 162 steps were searched again on PET-MAD alone, about three times as hard and from another seed. In rev-vdW-DF2 its top was over 0.1 eV lower (about 14% of a typical barrier) in 24, and that much higher in 11. Only 10 of the lower ones were converged saddles that lead to the products, and those were at most 0.5 eV lower.", "As a test of the program alone, VASP made r²SCAN+rVV10 single points on the same structures for 1099 steps of smaller fragments without spin. Its barriers differed from our DFT code's by a mean 0.004 eV (0.6% of their mean size), and by at most 0.03."], "outcome": "The top is a saddle that was converged on DFT's forces, with a negative curvature along its mode. DFT relaxations from its two sides gave the structures before and after it. Those could stop at 0.05 eV/Å, so either may be a shelf and no true minimum.", "top_above_the_reactants_eV": {"rev-vdW-DF2": 0.19, "r²SCAN+rVV10": 0.26, "optB88-vdW": 0.19, "RPBE": 0.19, "range": "0.07 eV, 34% of their mean size (0.07 eV without RPBE)"}, "reaction_energy_eV": {"rev-vdW-DF2": -0.39, "r²SCAN+rVV10": -0.34, "optB88-vdW": -0.45, "RPBE": -0.63, "range": "0.29 eV, 64% of their mean size (0.11 eV without RPBE)", "signs": "agree"}, "rates": {"about": "By transition-state theory, at kT/h over the highest in free energy of the top and the two sides, with no tunnelling, diffusion or count of equivalent paths. Where two fragments meet, a constant is per site, and is to be multiplied by both coverages. The adsorbate's atoms vibrate harmonically on a rigid slab, with imaginary modes and those under 50 cm⁻¹ raised to that, which understates the entropy of what is loosely bound.", "°C": [200, 300, 400], "forward": {"rev-vdW-DF2_zero_point_change_to_the_top_eV": -0.01, "rev-vdW-DF2_prefactor_over_the_top_at_300_°C_per_s": "2.7e+12", "log10_rate_constant_per_s": {"rev-vdW-DF2": [10.4, 10.8, 11.1], "r²SCAN+rVV10": [9.7, 10.2, 10.5], "optB88-vdW": [10.5, 10.9, 11.1], "RPBE": [10.4, 10.8, 11.1], "range": [0.8, 0.7, 0.6], "range_without_RPBE": [0.8, 0.7, 0.6]}}, "backward": {"rev-vdW-DF2_zero_point_change_to_the_top_eV": -0.01, "rev-vdW-DF2_prefactor_over_the_top_at_300_°C_per_s": "1.9e+12", "log10_rate_constant_per_s": {"rev-vdW-DF2": [6.1, 7.2, 8.0], "r²SCAN+rVV10": [6.0, 7.1, 7.9], "optB88-vdW": [5.6, 6.8, 7.6], "RPBE": [3.6, 5.1, 6.2], "range": [2.5, 2.1, 1.8], "range_without_RPBE": [0.5, 0.4, 0.4]}}}, "in_rev-vdW-DF2": {"apart": {"NbI4*": "Nb to 2 Nb and 4 Si; I to 1 Nb and 1 Si (×2); I to 1 Si; I to 1 Nb", "NbI3*": "Nb to 2 Nb and 4 Si; I to 1 Nb (×2)", "I*": "I to 1 Nb and 1 Si"}, "along_the_path": {"before": {"eV_against_the_top_on_the_structures_mesh": -0.17, "parting_Nb1–I4_Å": 3.15, "bonded": "Nb to 2 Nb and 4 Si; I to 1 Nb and 1 Si (×2); I to 1 Si; I to 1 Nb"}, "top": {"eV_against_the_top_on_the_structures_mesh": 0.0, "parting_Nb1–I4_Å": 3.9, "bonded": "Nb to 2 Nb and 4 Si; I to 1 Nb and 1 Si (×2); I to 1 Si; I to 1 Nb"}, "after": {"eV_against_the_top_on_the_structures_mesh": -0.36, "parting_Nb1–I4_Å": 4.74, "bonded": "Nb to 2 Nb and 4 Si; I to 1 Nb; I to 1 Si; I to 2 Nb and 2 Si; I to 1 Nb and 1 Si"}}, "at_the_top": {"bonds_to_the_slab_Å": {"Nb1–Si(s)": [2.53, 2.55, 2.67, 2.76], "Nb1–Nb(s)": [2.9, 3.42], "I2–Nb(s)": [2.99], "I2–Si(s)": [3.12], "I3–Si(s)": [2.73], "I4–Si(s)": [2.68], "I4–Nb(s)": [2.96], "I5–Nb(s)": [2.96]}, "own_bonds_Å": {"Nb1–I2": 2.9, "Nb1–I3": 3.01, "Nb1–I5": 2.83}, "bader_charge_e": -0.63, "bader_charges_e": {"Nb1": 0.98, "I2": -0.4, "I3": -0.42, "I4": -0.35, "I5": -0.44}, "work_function_eV": {"clean": 4.98, "with_it": 4.77}, "d_band_centre_of_the_bonded_atoms_when_clean_eV": 0.62, "largest_move_of_a_slab_atom_Å": 0.92, "wavenumbers_cm-1": "36i 31 42 45 50 70 76 83 85 98 102 108 178 191 212", "structure_Å": "Nb1 0.00 0.00 0.96; I2 -0.28 2.63 2.17; I3 2.45 0.02 2.71; I4 1.69 -3.51 1.06; I5 -1.95 -1.64 2.19; Si(s) -0.37 -0.27 -1.55; Nb(s) 0.49 2.32 -0.71; Nb(s) -2.74 -1.27 -0.65; Si(s) 1.65 -1.41 -0.60; Si(s) 2.50 0.81 0.10; Si(s) -1.99 1.21 -0.03; Nb(s) 0.71 -4.37 -1.59"}}, "doubts": ["Some of these results are doubtful; see the notes after them."], "notes_on_the_results": {"doubts": ["NbI4* moves an atom of the slab by 0.95 Å, so it doesn't simply lie on the face as that was cut.", "NbI3* moves distant atoms of the slab by up to 0.84 Å, so its energy may include a change of the face itself.", "The top moves an atom of the slab by 0.92 Å, so it doesn't simply lie on the face as that was cut."]}, "run_times": ["a search for a fragment's poses with the learned potential PET-MAD (92 atoms): 566 s on 16 vCPUs (AMD EPYC).", "a search for a step's saddles with the learned potential PET-MAD (92 atoms): 654 s on 16 vCPUs (AMD EPYC).", "rev-vdW-DF2 search for a saddle and its ends in our DFT code, with the learned potential PET-MAD choosing the steps, 2 runs (92 atoms): 635 to 830 s each on 16 vCPUs (Intel Xeon).", "rev-vdW-DF2 relaxation of a slab in our DFT code (87 atoms): 33 s on 16 vCPUs (AMD EPYC).", "rev-vdW-DF2 single point on a slab in our DFT code, with a search for lower electronic states, 3 runs (87 to 92 atoms): 16 to 249 s each on 16 vCPUs (AMD EPYC).", "r²SCAN+rVV10 single point on a slab in our DFT code, with a search for lower electronic states, 2 runs (87 to 92 atoms): 89 to 98 s each on 16 vCPUs (AMD EPYC).", "optB88-vdW single point on a slab in our DFT code, with a search for lower electronic states, 2 runs (87 to 92 atoms): 48 to 83 s each on 16 vCPUs (AMD EPYC).", "RPBE single point on a slab in our DFT code, with a search for lower electronic states, 2 runs (87 to 92 atoms): 24 to 36 s each on 16 vCPUs (AMD EPYC).", "searches for saddles and their ends with a learned potential, and not DFT (92 atoms): 30 s on one shared H100.", "rev-vdW-DF2 force constants of an adsorbate by finite differences in our DFT code (92 atoms): 829 s on 16 vCPUs (Intel Xeon)."]}